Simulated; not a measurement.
{"title": "On fluorinated wurtzite ZnO(10-10), with 11.9 F per nm², AlH(CH₃)₂ hands one H to one Zn atom, and leaves with one of the surface's halogen atoms", "sort": "barrier of a ligand exchange", "process": "A model of a step in thermal atomic layer etching. Materials and reagents are varied systematically, so this pair needn't be a known or workable etch.", "equation": "F* + AlH(CH₃)₂ → H* + AlF(CH₃)₂", "notation": "A star marks what is bound to the surface. Each gas is the one written molecule, though some would condense or form dimers, as those of Al and Ga do strongly.", "surface": "fluorinated wurtzite ZnO(10-10), with 11.9 F per nm². The reacting atom is one of the top Zn atoms, chosen for its bonds to F. It starts with 4 F and 1 O as neighbours, of which no F is terminal. Only paths that hand the ligand to that atom were searched.", "series": [{"series": "On fluorides and fluorinated surfaces, AlH(CH₃)₂ hands one H to a metal atom, and leaves with one of the surface's halogen atoms", "what_changes": "the surface", "here": "fluorinated wurtzite ZnO(10-10), with 11.9 F per nm²"}, {"series": "On fluorinated wurtzite ZnO(10-10), with 11.9 F per nm², a reagent hands one H to one Zn atom, and leaves with one of the surface's halogen atoms", "what_changes": "the reagent", "here": "AlH(CH₃)₂"}, {"series": "On fluorinated wurtzite ZnO(10-10), with 11.9 F per nm², Al(CH₃)₂L hands one L to one Zn atom, and leaves with one of the surface's halogen atoms", "what_changes": "the ligand L", "here": "H"}], "method": {"slab": "The slab was cut from the bulk crystal, with 4 bilayers, of which the lowest 2 are held. Some of the top layer's O were each exchanged for two F, at places that were sought with the learned potential PET-MAD and ranked in r²SCAN+rVV10. That layer is an oxyfluoride, with about a quarter of the F below the surface. Its back has the same ending, which is held too. For this record DFT relaxed all but the 72 held atoms of the slab's 144 (Zn₆₄O₄₈F₃₂), in a periodic cell of 12.23 by 12.23 Å at 116° (1.34 nm²) that is 30 Å high.", "dft": "Plane-wave PAW DFT, with a cutoff of 570 eV (around which the plane waves fade out), the Γ point alone, Gaussian smearing of 0.02 eV and a dipole correction. Each gas is one molecule in a box, at the same cutoff. Structures were converged on r²SCAN+rVV10's own forces, to 0.03 eV/Å unless a doubt says otherwise, by our optimiser, in which a learned potential only chooses the next point. Each energy is then a single point with a search for lower electronic states, magnetic ones included. The values in HSE06-D3(BJ), rev-vdW-DF2 and RPBE are such single points on r²SCAN+rVV10's structures, and not those methods' own minima or saddles. RPBE has no dispersion term, so can put a state that dispersion binds, as it does a large adsorbed molecule, far too high.", "search": "Paths were searched with the potential PET-MAD (PET-MAD-S 1.6, learned from r²SCAN without spin), with D3(BJ) added. From 16 choices of reacting atoms it relaxed 388 poses with the bonds half made, tried to climb from 64 of them to saddles, and drove the bonds from 30 other starts, and found 28 paths, repeats included. The choices were of these sorts: Al goes to a bridging F of the same Zn atom; Al goes to a bridging F that isn't bonded to that Zn atom. 3 of the lowest paths were then tried in the DFT run that was kept. The record gives one that runs downhill from the gas if there is one, and otherwise the lowest, preferring those without side reactions. Each saddle has a negative curvature in DFT, and was followed down on both sides. A lower path, or another reaction altogether, may exist. Any barrier between the gas and the path's start wasn't searched for in DFT. Where a path's products lie above its saddle, it was ranked mostly by their energy in the potential. The potential also searched for deeper bound states, from about 30 starts in which the ligand had already passed. In r²SCAN+rVV10, none had a rise to the products over 0.1 eV above the path's largest.", "zero_point_terms": "They are harmonic, from the vibrations of 19 atoms at and around the reacting bonds, with all the others held.", "warnings": "The optimiser's points go through the program's interface for dynamics, which can warn of a trajectory's energy whenever the search jumps to an unrelated structure. A real change of electronic state at a given structure shows against its single point, and is then listed as a doubt."}, "known_errors": ["This sort missed our check against the temperatures at which chlorosilanes begin to exchange Cl for F on fluoride powders, which tests only an order. Over 14 cases, the path's highest point over the free reagent in r²SCAN+rVV10 put 16 of 22 like pairs (73%) in the measured order, where the mark was 75% and chance gives 50%. No other reagent or sort of surface was tested. Si(CH₃)₄, which doesn't react, lay above SiCl₄ on 5 of the 5 fluorides that have both values, where the mark was 5 of 6. No single step's measured barrier was found.", "A search with twice the effort and another seed led DFT to a highest saddle or a product over 0.1 eV lower in 8 of 28 repeated cases (by up to 1.19 eV), and to another sort of outcome in 3. On bare oxides alone, it found a lower one in 4 of 7. A finer k-mesh changed 14 cases' energies by 0.003 eV on average (0.4% of their mean size), and by at most 0.01.", "Molecules and crystals passed our check of the changes between like cases, against measured or tabulated enthalpies, which include the vibrations that these energies lack. r²SCAN+rVV10's mean errors, with their shares of the enthalpies' mean size, were 0.17 eV (5%) for 19 sublimations of halides, 0.10 eV (9%) for 13 gaseous dimers and adducts, 0.31 eV (33%) for 9 gas reactions that each exchange two to four F for Cl (half of it from InF₃ alone) and 0.33 eV (35%) for 4 reactions that form gaseous acetylacetonates. In the first two groups its values mostly lie above the enthalpies. On r²SCAN+rVV10's structures the four shares were 4, 8, 50 and 52% in HSE06-D3(BJ); 11, 10, 39 and 46% in rev-vdW-DF2; 43, 42, 41 and 53% in RPBE; 4, 5, 35 and 24% in ωB97M-V.", "Energies are electronic ones, extrapolated to no smearing, with no zero-point, thermal or entropy terms and no spin–orbit coupling. They hold for this slab and coverage, and the slab's size wasn't varied for this case."], "doubts": ["Some of these results are doubtful; see the notes after them."], "reacting_bonds": {"site_and_mechanism": "Al goes to a bridging F that isn't bonded to that Zn atom", "bonds_to_form": ["H146–Zn131", "Al145–F141"], "bonds_to_break": ["Al145–H146"]}, "outcome": "One saddle was found on the path. The step's largest rise is from the path's end to the products apart.", "values": [{"quantity": "barrier", "definition": "The energy of the saddle less that of the path's start.", "eV": {"r²SCAN+rVV10": 0.52, "HSE06-D3(BJ)": 0.57, "rev-vdW-DF2": 0.41, "RPBE": 0.36}, "agreement": "The slab's 3 methods with dispersion span 0.16 eV, or 31% of r²SCAN+rVV10's value.", "zero_point_term_to_add_eV": {"r²SCAN+rVV10": -0.06}}, {"quantity": "saddle's energy from the gas", "definition": "The energy of the saddle less that of the reactants apart. It's negative where the saddle lies below the gas's level.", "eV": {"r²SCAN+rVV10": -1.59, "HSE06-D3(BJ)": -1.5, "rev-vdW-DF2": -1.39, "RPBE": -0.59}, "agreement": "The slab's 3 methods with dispersion agree on the sign, and span 0.20 eV, or 13% of r²SCAN+rVV10's value. RPBE, without dispersion, has the same sign as r²SCAN+rVV10.", "zero_point_term_to_add_eV": {"r²SCAN+rVV10": 0.05}}, {"quantity": "reverse barrier", "definition": "The energy of the saddle less that of the path's end.", "eV": {"r²SCAN+rVV10": 1.13, "HSE06-D3(BJ)": 1.1, "rev-vdW-DF2": 1.05, "RPBE": 1.02}, "agreement": "The slab's 3 methods with dispersion span 0.08 eV, or 7% of r²SCAN+rVV10's value.", "zero_point_term_to_add_eV": {"r²SCAN+rVV10": -0.02}}, {"quantity": "largest rise", "definition": "Each method's own largest rise from one state to a later one, between the reactants and the products, among the states that it calculated. In r²SCAN+rVV10 it's from the path's end to the products apart.", "eV": {"r²SCAN+rVV10": 2.02, "HSE06-D3(BJ)": 1.87, "rev-vdW-DF2": 1.57, "RPBE": 0.64}, "agreement": "The slab's 3 methods with dispersion span 0.45 eV, or 22% of r²SCAN+rVV10's value.", "zero_point_term_to_add_eV": {"r²SCAN+rVV10": -0.07}}, {"quantity": "adsorption energy", "definition": "The energy of the path's start less that of the reactants apart. It's negative where the gas binds. That state is a chemically bound adduct, with Al145–F139 formed. Only places near the reacting sites were searched.", "eV": {"r²SCAN+rVV10": -2.11, "HSE06-D3(BJ)": -2.07, "rev-vdW-DF2": -1.8, "RPBE": -0.95}, "agreement": "The slab's 3 methods with dispersion agree on the sign, and span 0.31 eV, or 15% of r²SCAN+rVV10's value. RPBE, without dispersion, has the same sign as r²SCAN+rVV10.", "zero_point_term_to_add_eV": {"r²SCAN+rVV10": 0.11}}, {"quantity": "reaction energy", "definition": "The energy of the products apart less that of the reactants apart. It's negative where the step releases energy. The surface after was relaxed from this path's end, and may not be in its lowest form.", "eV": {"r²SCAN+rVV10": -0.71, "HSE06-D3(BJ)": -0.73, "rev-vdW-DF2": -0.88, "RPBE": -0.97}, "agreement": "The slab's 3 methods with dispersion agree on the sign, and span 0.17 eV, or 24% of r²SCAN+rVV10's value. RPBE, without dispersion, has the same sign as r²SCAN+rVV10.", "zero_point_term_to_add_eV": {"r²SCAN+rVV10": 0.0}}, {"quantity": "reaction energy before anything leaves", "definition": "The energy of the path's end less that of the reactants apart.", "eV": {"r²SCAN+rVV10": -2.73, "HSE06-D3(BJ)": -2.6, "rev-vdW-DF2": -2.45, "RPBE": -1.61}, "agreement": "The slab's 3 methods with dispersion agree on the sign, and span 0.28 eV, or 10% of r²SCAN+rVV10's value. RPBE, without dispersion, has the same sign as r²SCAN+rVV10.", "zero_point_term_to_add_eV": {"r²SCAN+rVV10": 0.07}}, {"quantity": "desorption energy of what leaves", "definition": "The energy of the products apart less that of the path's end. It includes the surface's relaxation afterwards, and no barrier to it was searched for.", "eV": {"r²SCAN+rVV10": 2.02, "HSE06-D3(BJ)": 1.87, "rev-vdW-DF2": 1.57, "RPBE": 0.64}, "agreement": "The slab's 3 methods with dispersion agree on the sign, and span 0.45 eV, or 22% of r²SCAN+rVV10's value. RPBE, without dispersion, has the same sign as r²SCAN+rVV10.", "zero_point_term_to_add_eV": {"r²SCAN+rVV10": -0.07}}, {"quantity": "reaction energy once the surface has settled", "definition": "The same equation's energy, with the surface after in the lowest form that a separate search found for the ligand on that atom. It was relaxed by DFT, at a cutoff of 570 eV throughout, and no path to it was calculated. This record's doubts don't cover that form. In that form the metal atom has moved by 4.3 Å, and the value includes that. In that form, 1 of the surface's own O has changed site. That state's energy includes this, on which the methods can differ much.", "eV": {"r²SCAN+rVV10": -1.11, "rev-vdW-DF2": -1.12, "RPBE": -1.28, "HSE06-D3(BJ)": -1.09, "ωB97M-V": -1.03}, "agreement": "The slab's 4 methods with dispersion agree on the sign, and span 0.09 eV, or 8% of r²SCAN+rVV10's value. RPBE, without dispersion, has the same sign as r²SCAN+rVV10."}], "rate_constants": {"about": "log₁₀ of rates in s⁻¹ over one saddle at one site, by harmonic transition-state theory. Each takes its method's energies, and r²SCAN+rVV10's quantum vibrations of the atoms that the zero-point terms cover, with those under 50 cm⁻¹ raised to that. The spread is that of the methods with dispersion. It isn't the whole error, since tunnelling, other paths, anharmonic motion and the other atoms' entropy are left out. None is given where a barrier is too low for the theory, or from a molecule that the method binds by under 3kT. They haven't been checked against measurements, and aren't rates of growth or etching.", "tables": [{"of": "From the path's start over the saddle. The molecule can desorb instead, so this doesn't rank gases by how readily they react. The products lie above this saddle, so the whole step can be far slower.", "rates": [{"celsius": 150, "log10_per_second": {"r²SCAN+rVV10": 7.6, "HSE06-D3(BJ)": 7.0, "rev-vdW-DF2": 8.9, "RPBE": 9.4}, "spread_in_decades": 1.9}, {"celsius": 250, "log10_per_second": {"r²SCAN+rVV10": 8.7, "HSE06-D3(BJ)": 8.2, "rev-vdW-DF2": 9.8, "RPBE": 10.2}, "spread_in_decades": 1.6}, {"celsius": 350, "log10_per_second": {"r²SCAN+rVV10": 9.5, "HSE06-D3(BJ)": 9.1, "rev-vdW-DF2": 10.4, "RPBE": 10.7}, "spread_in_decades": 1.3}]}, {"of": "Backwards from the path's end over the saddle. The molecule can desorb instead, so this doesn't rank gases by how readily they react.", "rates": [{"celsius": 150, "log10_per_second": {"r²SCAN+rVV10": -0.6, "HSE06-D3(BJ)": -0.2, "rev-vdW-DF2": 0.4, "RPBE": 0.8}, "spread_in_decades": 1.0}, {"celsius": 250, "log10_per_second": {"r²SCAN+rVV10": 2.0, "HSE06-D3(BJ)": 2.3, "rev-vdW-DF2": 2.8, "RPBE": 3.1}, "spread_in_decades": 0.8}, {"celsius": 350, "log10_per_second": {"r²SCAN+rVV10": 3.8, "HSE06-D3(BJ)": 4.0, "rev-vdW-DF2": 4.4, "RPBE": 4.7}, "spread_in_decades": 0.6}]}]}, "notes": ["The potential also found a route to the products apart with no saddle, whose top it puts at -1.1 eV, so the gas may be able to leave without crossing this one.", "The first search's path had its top at -1.51 eV from the reactants apart in r²SCAN+rVV10, and a saddle at which none of the step's bonds was clearly changing. So the search was repeated from another seed. This record gives the second path. The first's reaction energy is -0.71 eV."], "states": {"about": "All of these are r²SCAN+rVV10's, unless a key names another method. An atom's number is its place in the cell, and a bonded neighbour is any atom within about 1.3 times the sum of the covalent radii, which at a saddle can be a mere contact. Energies count from the surface before the step, with any arriving gas far away. An imaginary wavenumber is from DFT's curvature along a direction that the optimiser's model gave, so its size is a lower limit. Stiff vibrations are the harmonic ones above 1300 cm⁻¹, of the atoms around the reacting bonds alone. A slab's gap and edges are those of the whole thin slab at its k-points, surface states and underside included, so they aren't the material's own. Where a molecule has no bound empty level, its LUMO is a state of its box. The dipole is the whole cell's, and is positive where its positive end is on top.", "in_order": [{"state": "the surface before the step", "is": "a minimum", "bonded_neighbours_Å": {"Zn131": "F139 1.92, F144 1.94, F122 2.08, F107 2.23, O117 2.01", "F141": "Zn130 1.94, Zn136 1.94"}, "bader_charges_e": {"Zn131": 1.46, "F141": -0.74}, "gap_eV": {"r²SCAN+rVV10": 1.79, "HSE06-D3(BJ)": 3.08}, "band_edges_from_the_vacuum_eV": {"r²SCAN+rVV10": {"highest_filled": -7.93, "lowest_empty": -6.14}, "HSE06-D3(BJ)": {"highest_filled": -8.88, "lowest_empty": -5.8}}, "dipole_e_Å": -0.04}, {"state": "the arriving gas", "is": "a molecule of AlC₂H₇", "lengths_Å": {"Al145–H146": 1.59}, "bonded_neighbours_Å": {"Al145": "H146 1.59, C151 1.95, C147 1.95", "H146": "Al145 1.59"}, "bader_charges_e": {"Al145": 2.32, "H146": -0.77}, "homo_lumo_gap_eV": {"r²SCAN+rVV10": 5.52, "HSE06-D3(BJ)": 6.16}}, {"state": "the path's start", "is": "a minimum", "energy_eV": -2.11, "lengths_Å": {"H146–Zn131": 1.58, "Al145–F141": 4.13, "Al145–H146": 1.78}, "bonded_neighbours_Å": {"Zn131": "H146 1.58, F144 1.94, F122 2.06, O117 1.98", "F141": "Zn130 1.91, Zn136 1.94", "Al145": "F139 1.76, H146 1.78, C151 1.93, C147 1.95", "H146": "Zn131 1.58, Al145 1.78"}, "bader_charges_e": {"Zn131": 1.25, "F141": -0.75, "Al145": 2.41, "H146": -0.56, "sum over the atoms from the gas": 0.36}, "gap_eV": {"r²SCAN+rVV10": 1.44, "HSE06-D3(BJ)": 2.39}, "dipole_e_Å": 0.14, "other_bonds_since_the_reactants": "F139–Al145 formed, and Zn131–F139 parted"}, {"state": "the saddle", "is": "a saddle", "energy_eV": -1.59, "lengths_Å": {"H146–Zn131": 1.52, "Al145–F141": 2.77, "Al145–H146": 2.47}, "angles_deg": {"Al145–H146–Zn131": 156, "H146–Al145–F141": 110}, "imaginary_wavenumber_per_cm": 98, "bonded_neighbours_Å": {"Zn131": "H146 1.52, F144 1.93, F122 2.19, O117 2.00", "F141": "Zn130 1.94, Zn136 2.05", "Al145": "F139 1.74, C151 1.93, C147 1.93", "H146": "Zn131 1.52"}, "bader_charges_e": {"Zn131": 1.11, "F141": -0.78, "Al145": 2.4, "H146": -0.37}, "gap_eV": {"r²SCAN+rVV10": 1.73, "HSE06-D3(BJ)": 2.7}, "dipole_e_Å": 0.37, "other_bonds_since_the_reactants": "F139–Al145 formed, and F107–Zn131 and Zn131–F139 parted"}, {"state": "the path's end", "is": "a minimum", "energy_eV": -2.73, "lengths_Å": {"H146–Zn131": 1.55, "Al145–F141": 1.79, "Al145–H146": 4.07}, "bonded_neighbours_Å": {"Zn131": "H146 1.55, F144 1.92, F122 2.16, O117 2.00", "F141": "Al145 1.79, Zn130 1.97", "Al145": "F139 1.78, F141 1.79, C147 1.94, C151 1.96", "H146": "Zn131 1.55"}, "bader_charges_e": {"Zn131": 1.16, "F141": -0.86, "Al145": 2.47, "H146": -0.36}, "gap_eV": {"r²SCAN+rVV10": 0.83, "HSE06-D3(BJ)": 1.77}, "dipole_e_Å": 0.01, "other_bonds_since_the_reactants": "F107–Zn136 and F139–Al145 formed, and F107–Zn131, Zn131–F139 and Zn136–F141 parted"}, {"state": "the surface after the step", "is": "a minimum", "lengths_Å": {"H146–Zn131": 1.62}, "stiff_vibrations_per_cm": [1451], "bonded_neighbours_Å": {"Zn131": "H146 1.62, F144 1.93, F122 2.13, O117 2.01", "H146": "Zn131 1.62"}, "bader_charges_e": {"Zn131": 1.22, "H146": -0.39}, "gap_eV": {"r²SCAN+rVV10": 1.83, "HSE06-D3(BJ)": 3.12}, "band_edges_from_the_vacuum_eV": {"r²SCAN+rVV10": {"highest_filled": -7.82, "lowest_empty": -5.98}, "HSE06-D3(BJ)": {"highest_filled": -8.76, "lowest_empty": -5.64}}, "dipole_e_Å": 0.06, "other_bonds_since_the_reactants": "F107–Zn136 and Zn130–F139 formed, and F107–Zn131 and Zn131–F139 parted"}, {"state": "the leaving gas", "is": "a molecule of AlC₂H₆F", "lengths_Å": {"Al145–F141": 1.66}, "bonded_neighbours_Å": {"F141": "Al145 1.66", "Al145": "F141 1.66, C147 1.94, C151 1.94"}, "bader_charges_e": {"F141": -0.89, "Al145": 2.41}, "homo_lumo_gap_eV": {"r²SCAN+rVV10": 6.15, "HSE06-D3(BJ)": 6.69}}]}, "structures": {"about": "Positions in Å of the reacting groups and the atoms that hold them, with the vacuum along +z. The minima and saddles are r²SCAN+rVV10's. The slab is periodic in its plane, so two bonded atoms may be printed a cell apart.", "the path's start": "O117 0.68 7.25 16.25; F122 1.76 4.57 16.90; Zn130 -3.25 -0.02 17.41; Zn131 0.29 5.83 17.58; Zn136 -1.49 2.16 17.65; F139 -2.26 3.59 18.70; F141 -2.23 0.79 18.82; F144 1.36 6.78 18.87; Al145 -1.35 4.74 19.67; H146 -1.16 5.73 18.20; C147 0.36 3.88 20.07; H148 1.11 4.60 20.41; H149 0.23 3.15 20.87; H150 0.80 3.33 19.23; C151 -2.50 5.87 20.75; H152 -2.04 6.85 20.93; H153 -3.46 6.04 20.26; H154 -2.70 5.42 21.73", "the saddle": "O117 0.70 7.22 16.32; F122 1.86 4.57 16.95; Zn130 -3.17 0.11 17.48; Zn131 0.34 5.92 17.78; Zn136 -1.48 2.38 17.31; F139 -2.48 3.67 18.42; F141 -2.22 1.16 18.79; F144 1.47 6.98 18.93; Al145 -1.87 3.61 20.04; H146 -0.81 5.22 18.49; C147 -0.10 2.90 20.32; H148 0.54 3.66 20.77; H149 -0.13 2.05 21.00; H150 0.39 2.56 19.40; C151 -3.20 4.32 21.24; H152 -3.38 5.38 21.03; H153 -4.16 3.81 21.10; H154 -2.93 4.23 22.29", "the path's end": "O117 0.64 7.09 16.31; F122 2.02 4.47 16.93; Zn130 -3.17 0.06 17.41; Zn131 0.34 5.64 17.66; Zn136 -1.39 2.81 17.38; F139 -2.46 3.10 18.96; F141 -2.15 0.57 19.02; F144 1.22 6.81 18.90; Al145 -2.90 1.79 20.09; H146 -0.58 4.47 18.09; C147 -1.92 1.97 21.75; H148 -2.21 2.87 22.30; H149 -2.08 1.12 22.41; H150 -0.84 2.04 21.57; C151 -4.83 1.52 19.89; H152 -5.39 2.43 20.13; H153 -5.16 1.23 18.89; H154 -5.19 0.73 20.55"}, "notes_on_the_results": {"doubts": ["This path leaves the surface 0.40 eV above its lowest form, so its reaction energy, and any rise to its products, overstate what the exchange has to cost once the metal atom can move."]}, "run_times": ["search for a molecule's low forms with the learned potential OrbMol-v2, 2 runs (10 atoms): 14 to 18 s each on 8 vCPUs (AMD EPYC, Intel Xeon).", "search for the step's paths with the learned potential PET-MAD and D3(BJ), 2 runs (154 atoms): 8,574 to 13,955 s each on 16 vCPUs (AMD EPYC, Intel Xeon).", "r²SCAN+rVV10 relaxation, with the learned potential PET-MAD choosing the steps, 16 runs (144 to 154 atoms): 44 to 238 s each on 16 vCPUs (AMD EPYC, AMD EPYC 9755, Intel Xeon).", "r²SCAN+rVV10 single point, with a search for lower electronic states, 22 runs (144 to 154 atoms): 68 to 340 s each on 16 vCPUs (AMD EPYC, AMD EPYC 9755, Intel Xeon).", "r²SCAN+rVV10 relaxation of a molecule in the DFT code, with the learned potential PET-MAD choosing the steps, 4 runs (10 atoms): 21 to 77 s each on 8 vCPUs (AMD EPYC, Intel Xeon).", "r²SCAN+rVV10 single point of a molecule in the DFT code, with a search for lower electronic states, 6 runs (10 atoms): 26 to 87 s each on 8 vCPUs (AMD EPYC, Intel Xeon).", "r²SCAN+rVV10 search for saddles and their ends in the DFT code, with the learned potential PET-MAD choosing the steps, 2 runs (154 atoms): 3,004 to 3,785 s each on 16 vCPUs (Intel Xeon).", "rev-vdW-DF2 single point of a molecule in the DFT code, with a search for lower electronic states, 5 runs (10 atoms): 22 to 56 s each on 8 vCPUs (AMD EPYC, Intel Xeon).", "RPBE single point of a molecule in the DFT code, with a search for lower electronic states, 5 runs (10 atoms): 12 to 30 s each on 8 vCPUs (AMD EPYC, Intel Xeon).", "HSE06-D3(BJ) single point of a molecule in the DFT code, with a search for lower electronic states, 5 runs (10 atoms): 26 to 69 s each on 8 vCPUs (AMD EPYC, Intel Xeon).", "rev-vdW-DF2 single point, with a search for lower electronic states, 3 runs (144 atoms): 48 to 150 s each on 16 vCPUs (AMD EPYC, AMD EPYC 9755).", "RPBE single point, with a search for lower electronic states, 3 runs (144 atoms): 33 to 103 s each on 16 vCPUs (AMD EPYC, AMD EPYC 9755).", "HSE06-D3(BJ) single point, with a search for lower electronic states, 2 runs (144 atoms): 15 to 18 s each on one H100.", "rev-vdW-DF2 single points on 4 structures in the DFT code, with a search for lower electronic states, 2 runs (154 atoms): 251 to 435 s each on 16 vCPUs (AMD EPYC, Intel Xeon).", "RPBE single points on 4 structures in the DFT code, with a search for lower electronic states, 2 runs (154 atoms): 462 to 547 s each on 16 vCPUs (Intel Xeon).", "HSE06-D3(BJ) single points on 4 structures in the DFT code, with a search for lower electronic states (154 atoms): 4,014 s on 16 vCPUs (Intel Xeon).", "r²SCAN+rVV10 force constants by finite differences in the DFT code, 10 runs (144 to 154 atoms): 690 to 4,082 s each on 16 vCPUs (AMD EPYC, Intel Xeon, Intel Xeon 6975P-C, Intel Xeon Platinum 8259CL).", "r²SCAN+rVV10 force constants by finite differences in the DFT code, 3 runs (10 atoms): 249 to 720 s each on 8 vCPUs (AMD EPYC, Intel Xeon).", "HSE06-D3(BJ) single points on 4 structures in the DFT code, with a search for lower electronic states (154 atoms): 69 s on one H100.", "search for bound states with the learned potential PET-MAD and D3(BJ) (154 atoms): 380 s on 16 vCPUs (AMD EPYC).", "search for low forms with the learned potential PET-MAD and D3(BJ), 4 runs (141 to 144 atoms): 908 to 4,819 s each on 16 vCPUs (AMD EPYC, Intel Xeon).", "search for low forms with the learned potential PET-MAD and D3(BJ) (144 atoms): 1,918 s on 32 vCPUs (AMD EPYC).", "HSE06-D3(BJ) single point, with a search for lower electronic states (144 atoms): 15 s on one H200.", "ωB97M-V single point, with a search for lower electronic states (144 atoms): 29 s on one H200.", "ωB97M-V single point, with a search for lower electronic states (144 atoms): 35 s on one H100.", "r²SCAN+rVV10 relaxation of a molecule in the DFT code, with the learned potential OrbMol-v2 choosing the steps, 2 runs (10 atoms): 28 to 42 s each on 16 vCPUs (AMD EPYC).", "ωB97M-V single point of a molecule in the DFT code, with a search for lower electronic states (10 atoms): 128 s on 8 vCPUs (AMD EPYC).", "a run of the DFT code that needed more memory (10 atoms): 49 s on 8 vCPUs (AMD EPYC).", "ωB97M-V single point of a molecule in the DFT code, with a search for lower electronic states (10 atoms): 19 s on one H200."]}